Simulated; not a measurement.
{"film": "hydrogenated amorphous silicon, with 10% H", "gas": "H₂O", "method": "Plane-wave PAW DFT in VASP 6.6.1, at Γ, in fixed periodic cells with one neutral molecule or atom of the gas. The learned potential PET-MAD-S 1.6, with D3, proposed the sites and paths, and chose the optimiser's steps. Any structure here was then relaxed on r²SCAN+rVV10's own forces, with a cutoff of 400 eV and VASP's standard PAW datasets for most non-metals. Those settings also gave the vibrations, and leave multiple bonds such as N₂'s about 1% too long. Energies are single points at those structures, with more accurate datasets and a cutoff of 600 eV, in r²SCAN+rVV10, rev-vdW-DF2, PBE0-D3(BJ) and r²SCAN. The last lacks long-range dispersion, and any of them may prefer another site or path than the first's. Spin is assumed to be absent. Energies have no zero-point or thermal term, unless they say so.", "cells": "The film is modelled by 6 periodic cells, with no surface, which were chosen from 20 for a low energy, a wide gap and few dangling bonds. First learned NEP potentials quenched them from the melt at a median of about 20 K/ps and a chosen density, with springs against gas molecules, and the learned PET-MAD-S 1.6 annealed those. r²SCAN, in an earlier build of our DFT code, then aged each by keeping whichever of over 100 local disturbances lowered it, and r²SCAN+rVV10 relaxed it to zero stress. This case tried 5 of them, with their atoms relaxed again in VASP.", "check_against_measurements": "This case has no verdict of its own. r²SCAN+rVV10's medians, with zero-point energy, were compared with measurements by marks that were set beforehand. For He, Ne, H₂, O₂, Ar and N₂ in plain, melt-quenched amorphous SiO₂ they're 0.07 eV from silica glass's heats of solution on average, and five bind too strongly. That passes the mark of 0.1 eV, but is 64% of their mean size, so it shows little more than that they're small. SiO₂ of ordinary density that was built by bond switching does the same.", "known_errors": "These are in r²SCAN+rVV10, with percentages of the values' mean size. A case's cells scatter by 0.12 eV (33%) on average, as a standard deviation, so a median of five is itself rough. In cells of 22 films, nearly all of light elements, eight k-points, relaxing at the final settings, or single points in a second code (our DFT code) each moved the value by at most 0.006 eV (under 2%) on average, as did eight copies of the cell with one molecule, in the learned potential. A harder search from another seed found a site more than 0.05 eV lower in 1 of 30 cells, by 0.38 eV (57% of that one).", "film_alone": {"atoms_in_a_cell": {"H": 12, "Si": 108}, "density_g_per_cm3": 2.16, "median_gap_at_Γ_eV": {"r²SCAN+rVV10": 1.17, "rev-vdW-DF2": 1.01, "PBE0-D3(BJ)": 2.23, "r²SCAN": 1.18}}, "definitions": "A cell's energy of solution is that of moving one molecule or atom from the vacuum to the lowest site found in that cell, and is negative where it binds. The gas has to stay whole, with no new covalent bond, though it may bind to a metal's ion, and H₂O, NH₃, HF and H₂ to any cation. The potential relaxed it from dozens of starts in each cell, and r²SCAN+rVV10 from the lowest few of those. A real film also has rare sites that cells so small lack, which could hold the first of a gas more tightly. The gas's vibrations are harmonic, with the film held. One whose force constant is negative or under 0.05 eV/Å² is listed as soft, and is raised to that wherever it's used. The film's strain energy is that of its atoms as they stand, with the gas taken away, minus the relaxed film's. Two of the film's atoms count as bonded up to 0.33 Å beyond their covalent radii's sum, but not a metal to a metal, Si or Ge, nor two cations that only share an edge. A bond is listed as broken or made only if their distance also changes by more than 0.5 Å.", "cells_with_a_value": 5, "doubts": ["Some of these results are doubtful; see the notes after them."], "free_gas_in_r²SCAN+rVV10": {"bonds_Å": [0.964, 0.965], "wavenumbers_per_cm": [1610, 3790, 3910]}, "median_energy_of_solution_eV": {"r²SCAN+rVV10": -0.5, "rev-vdW-DF2": -0.48, "PBE0-D3(BJ)": -0.44, "r²SCAN": -0.3}, "methods_with_dispersion_agree": {"on_the_sign": true, "spread_eV": 0.06, "as_a_percent_of_r²SCAN+rVV10's": 12}, "r²SCAN+rVV10's_median_with_the_gas's_zero-point_energy_eV": -0.46, "by_cell": {"cell 1": {"energy_above_the_free_gas_eV": {"r²SCAN+rVV10": -0.57, "rev-vdW-DF2": -0.59, "PBE0-D3(BJ)": -0.62, "r²SCAN": -0.35}, "r²SCAN+rVV10": {"zero-point_energy_above_the_free_gas's_eV": 0.08, "gas's_wavenumbers_per_cm": [140, 160, 290, 300, 460, 670, 1570, 3460, 3560], "gas's_bonds_Å": [0.98, 0.983], "nearest_contacts_Å": "H···H 1.83, H···H 1.89, O···Si 1.98, H···H 2.39, H···H 2.72, H···Si 2.91", "gas's_Bader_charge": -0.05, "from_its_centre_to_the_untouched_film's_nearest_atom_Å": 2.54, "film's_largest_move_Å": "Si 0.51", "film's_strain_energy_eV": 0.4, "film's_bonds_changed": "none", "gas's_atoms_from_its_centre_Å": "O 0.04 0.05 0.02; H -0.69 -0.41 0.50; H 0.08 -0.30 -0.89", "film's_atoms_within_4_Å_of_that_centre": "Si 1.72 0.47 0.99; H -2.24 -0.64 -1.33; H -2.28 -1.12 1.05; H -0.02 -1.03 -2.63; Si 0.69 0.85 3.08; H -0.49 -2.98 1.35; Si 2.33 2.40 -0.31; Si 3.20 -1.27 1.20; H 2.70 0.30 -2.48; Si -0.87 2.66 2.47; Si -2.40 2.83 0.59; Si -2.75 -0.97 2.47; Si -1.77 2.95 -1.73; Si 0.50 3.52 -1.47; Si -0.76 -0.89 3.67; H 1.46 -3.48 -0.90; Si -3.72 -0.38 -1.28"}}, "cell 2": {"energy_above_the_free_gas_eV": {"r²SCAN+rVV10": -0.21, "rev-vdW-DF2": -0.18, "PBE0-D3(BJ)": -0.21, "r²SCAN": 0.02}, "r²SCAN+rVV10": {"zero-point_energy_above_the_free_gas's_eV": 0.04, "gas's_wavenumbers_per_cm": [100, 130, 190, 210, 270, 330, 1540, 3580, 3670], "gas's_bonds_Å": [0.974, 0.975], "nearest_contacts_Å": "H···Si 2.52, H···Si 2.66, H···Si 2.79, O···Si 2.81, H···Si 2.84, O···Si 3.02", "gas's_Bader_charge": -0.07, "from_its_centre_to_the_untouched_film's_nearest_atom_Å": 2.81, "film's_largest_move_Å": "H 0.11", "film's_strain_energy_eV": 0.04, "film's_bonds_changed": "none", "gas's_atoms_from_its_centre_Å": "O -0.01 0.04 -0.05; H 0.74 -0.04 0.56; H -0.64 -0.63 0.24", "film's_atoms_within_4_Å_of_that_centre": "Si 1.33 1.25 -2.20; Si 1.17 -1.19 -2.54; Si -1.17 -0.32 2.83; Si 1.67 -2.67 -0.72; Si -2.16 1.58 1.87; Si 1.82 2.33 1.56; Si -0.76 2.23 -2.37; Si -1.42 -2.44 1.82; Si -2.35 0.59 -2.33; Si -0.47 3.16 1.40; Si -3.31 1.15 -0.22; Si 2.19 2.82 -0.70; Si 3.46 0.45 1.23; Si -1.09 -1.10 -3.36; Si 0.00 -3.73 0.45; Si 3.16 -1.86 0.89"}}, "cell 3": {"energy_above_the_free_gas_eV": {"r²SCAN+rVV10": -0.5, "rev-vdW-DF2": -0.48, "PBE0-D3(BJ)": -0.44, "r²SCAN": -0.3}, "r²SCAN+rVV10": {"zero-point_energy_above_the_free_gas's_eV": 0.03, "gas's_wavenumbers_per_cm": ["soft", 80, 110, 130, 170, 260, 1590, 3690, 3790], "gas's_bonds_Å": [0.97, 0.97], "nearest_contacts_Å": "H···H 1.89, H···H 2.04, H···H 2.62, H···H 2.82, H···H 3.02, H···Si 3.05", "gas's_Bader_charge": -0.04, "from_its_centre_to_the_untouched_film's_nearest_atom_Å": 2.69, "film's_largest_move_Å": "H 0.05", "film's_strain_energy_eV": 0.01, "film's_bonds_changed": "none", "gas's_atoms_from_its_centre_Å": "O 0.04 0.03 -0.05; H -0.15 -0.92 0.01; H -0.41 0.41 0.73", "film's_atoms_within_4_Å_of_that_centre": "H -0.64 -2.48 0.97; H -1.96 0.57 2.05; H -0.40 -1.63 -2.50; Si 2.68 1.32 -1.38; H -2.19 -2.22 -1.45; H 1.46 -2.27 2.17; Si 0.92 2.39 -2.46; H -2.95 -1.17 1.78; Si -0.72 -0.63 -3.55; Si -1.38 2.87 -1.85; H -3.76 0.58 0.53; Si 0.43 2.33 3.08; Si -2.26 1.01 -3.01; Si 3.31 -0.95 -1.95; Si -1.87 1.64 3.10; Si 2.88 -2.20 1.69"}}, "cell 4": {"energy_above_the_free_gas_eV": {"r²SCAN+rVV10": -0.32, "rev-vdW-DF2": -0.27, "PBE0-D3(BJ)": -0.27, "r²SCAN": -0.12}, "r²SCAN+rVV10": {"zero-point_energy_above_the_free_gas's_eV": 0.05, "gas's_wavenumbers_per_cm": [70, 100, 170, 190, 260, 280, 1580, 3700, 3800], "gas's_bonds_Å": [0.97, 0.97], "nearest_contacts_Å": "H···H 1.94, H···H 2.16, H···H 2.35, H···H 2.47, H···H 2.85, H···Si 3.04", "gas's_Bader_charge": -0.03, "from_its_centre_to_the_untouched_film's_nearest_atom_Å": 2.31, "film's_largest_move_Å": "H 0.19", "film's_strain_energy_eV": 0.04, "film's_bonds_changed": "none", "gas's_atoms_from_its_centre_Å": "O 0.00 -0.03 0.06; H -0.76 0.24 -0.49; H 0.77 0.32 -0.41", "film's_atoms_within_4_Å_of_that_centre": "H 0.55 0.90 -2.25; H -2.16 -1.27 0.88; H 2.52 -0.39 0.98; H -2.28 0.79 -1.91; Si -1.97 -0.85 2.31; Si 2.15 -0.30 2.43; Si 0.21 -1.42 3.02; Si -0.31 2.73 1.95; Si 0.78 0.02 -3.44; Si 0.49 3.54 -0.25; Si 0.94 -3.42 -0.62; Si 0.62 -2.29 -2.86; H 3.12 1.86 -0.91; Si -2.16 1.40 2.79; Si 0.20 -3.43 1.78; H -2.46 -2.88 -0.96; Si 1.83 1.99 2.87"}}, "cell 5": {"energy_above_the_free_gas_eV": {"r²SCAN+rVV10": -0.63, "rev-vdW-DF2": -0.57, "PBE0-D3(BJ)": -0.55, "r²SCAN": -0.42}, "r²SCAN+rVV10": {"zero-point_energy_above_the_free_gas's_eV": 0.09, "gas's_wavenumbers_per_cm": [160, 170, 290, 300, 620, 770, 1560, 3370, 3500], "gas's_bonds_Å": [0.983, 0.988], "nearest_contacts_Å": "H···H 1.77, H···H 1.91, O···Si 1.96, H···H 2.48, H···Si 2.80, H···Si 2.81", "gas's_Bader_charge": -0.06, "from_its_centre_to_the_untouched_film's_nearest_atom_Å": 2.66, "film's_largest_move_Å": "Si 0.66", "film's_strain_energy_eV": 0.41, "film's_bonds_changed": {"broken": {"Si–Si": 1}}, "gas's_atoms_from_its_centre_Å": "O 0.03 0.00 -0.06; H 0.24 0.58 0.71; H -0.66 -0.64 0.23", "film's_atoms_within_4_Å_of_that_centre": "Si -0.47 1.04 -1.65; H -1.92 -1.72 0.86; H 0.42 2.25 1.62; H 2.62 0.26 1.36; Si 1.26 2.58 -1.42; Si 1.03 -2.25 -2.21; Si 0.04 -0.46 -3.37; Si -2.43 2.13 -1.13; Si 0.49 3.38 0.62; H -2.48 1.77 1.96; Si -3.23 -1.76 0.09; Si 3.19 1.25 -1.39; H 0.47 -2.47 2.79; H 2.96 -1.53 2.01; Si 3.51 1.40 0.97; Si 3.23 -1.06 -1.97; H 0.00 1.30 3.78"}}}, "notes_on_the_results": {"doubts": ["The gas broke up or bonded to the film in 49 of the learned potential's 1282 relaxations to a site. Those runs are left out. Many starts force it into tight places, so that share isn't a likelihood. Such a reaction could hold it more tightly, or carry it through in another form."]}, "run_times": ["r²SCAN+rVV10 relaxation and vibrations of the free gas, in VASP (3 atoms): 507 s on 16 vCPUs (Intel Xeon).", "single points in r²SCAN+rVV10, then rev-vdW-DF2, then r²SCAN, then PBE0-D3(BJ), in VASP, 16 runs (3 to 123 atoms): 158 to 3,918 s each on 16 vCPUs (AMD EPYC, Intel Xeon).", "r²SCAN+rVV10 relaxation of the film alone, in VASP, 10 runs (120 atoms): 241 to 1,145 s each on 16 vCPUs (AMD EPYC, Intel Xeon).", "the search for sites and paths with the learned potential PET-MAD-S 1.6, 5 runs (123 atoms): 4,300 to 12,405 s each on 16 vCPUs (AMD EPYC).", "r²SCAN+rVV10 relaxation of the gas at a site, in VASP, 14 runs (123 atoms): 253 to 1,734 s each on 16 vCPUs (AMD EPYC, Intel Xeon).", "r²SCAN+rVV10 search for the saddle at a top, in VASP, 31 runs (123 atoms): 437 to 7,233 s each on 16 vCPUs (AMD EPYC, Intel Xeon).", "r²SCAN+rVV10 relaxations from both sides of the highest top, in VASP, 5 runs (123 atoms): 2,319 to 6,595 s each on 16 vCPUs (AMD EPYC, Intel Xeon).", "single points in r²SCAN+rVV10, in VASP, 10 runs (120 atoms): 313 to 496 s each on 16 vCPUs (AMD EPYC, Intel Xeon).", "r²SCAN+rVV10 vibrations of the gas in the held film, in VASP, 10 runs (123 atoms): 1,160 to 3,733 s each on 16 vCPUs (AMD EPYC, Intel Xeon)."]}